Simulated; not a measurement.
{"formula": "SrInPuCl6", "space_group": "P-31c", "property": "band gap", "method": {"name": "HSE06, without phonons or spin–orbit coupling", "program": "dft", "known_error": "We have no test on such magnets, and in our tests on four magnetic dioxides of actinides HSE06 missed the measured gap by 0.3 eV on average."}, "notes": ["The least direct gap is taken within one spin.", "Spin–orbit coupling, which is left out, splits a partly filled f shell, and may change this gap markedly.", "The remaining notes are on the crystal's structure and ground state.", "A partly filled 5f shell has several states in r²SCAN, and a calculation can end in one that is up to 0.1 eV per atom above the lowest, with another gap and another ranking of the magnetic orders.", "r²SCAN puts the filled 5f levels of plutonium too high and the empty ones too low, so the real gap may be much wider than r²SCAN's, as it was by 1.5 to 2 eV in our tests of three dioxides.", "r²SCAN+rVV10 can choose the wrong magnetic order, or give one to a crystal that really has none."], "caution": "The crystal's structure or ground state is in some doubt; see the notes after the results.", "values": {"band_gap_eV": 3.24, "gap_type": "indirect", "valence_top_at": "Γ", "conduction_bottom_at": "M", "least_direct_gap_eV": 3.28, "least_direct_gap_at": "Γ", "band_gap_with_spin_orbit_eV": null}, "structure": {"cell": {"a": 7.435, "c": 12.381}, "sites": [["Sr", "2c", "1/3", "2/3", 0.25], ["In", "2b", 0, 0, 0], ["Pu", "2d", "2/3", "1/3", 0.25], ["Cl", "12i", 0.0162, 0.3726, 0.6287]], "relaxed_in": "r²SCAN+rVV10", "starting_structure": "a calculated one from the Alexandria database"}, "ground_state": {"method": "r²SCAN+rVV10", "program": "dft", "energy_above_hull_meV_per_atom": 87, "band_gap_eV": 1.11, "band_gap_with_spin_orbit_eV": 0.95, "magnetic_order": "ferromagnetic", "kind_of_order_is_decided_in_this_method": false}, "notes_on_the_results": {"notes": ["Both edges belong to the majority spin.", "HSE06 with spin–orbit coupling isn't set up here for magnets. The change that the coupling makes in r²SCAN+rVV10 would leave a gap of 3.08 eV, but what it does to this partly filled shell there needn't hold in HSE06.", "The remaining notes are on the crystal's structure and ground state.", "The ground state's moments on plutonium are the spins alone, without the orbital moments that spin–orbit coupling brings. The real moments on plutonium, and their order, may be quite different, or they may vanish.", "The magnetic order is undecided, since the lowest states are too close to rank with confidence. The spins lie 7.4 Å or more apart and hardly couple, so they would be paramagnetic at all but the lowest temperatures.", "A distortion to a lower symmetry strains the crystal by up to 0.4% and shifts atoms by up to 0.02 Å, which is averaged out in the structure that is given."]}, "run_times": {"this_property": ["HSE06 single point with band energies, 2 runs (18 atoms, 18 k-points, bands at 5 k-points, spin-polarised): 6.9 to 7.2 min each on 32 vCPUs (Intel Xeon).", "PBEsol+U single point, 2 runs (18 atoms, 4 k-points, spin-polarised): 17 to 40 s each on 4 vCPUs (Intel Xeon).", "PBEsol+U search for the lowest filling of the orbitals (18 atoms, 4 k-points, spin-polarised, light settings): 6.9 min on 4 vCPUs (Intel Xeon).", "Together these used 8.1 vCPU-hours."]}}